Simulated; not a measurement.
{"fragment": "CH3", "formula": "CH3", "covered_by": "(EtCp)*, 3 in the cell, or 1.9 a nm²", "abbreviations": {"EtCp": "ethylcyclopentadienyl, C7H9"}, "face": "Rh(111)", "about": "Part of a network of reactions for the thermal atomic layer deposition of Rh on itself. The slab was cut from the crystal at rev-vdW-DF2's lattice (a = 3.811 Å), and is 6.6 Å thick, with its lowest 50% of atoms held. In rev-vdW-DF2's tests of this slab with Cl, CO and an adatom, a finer k-mesh than the energies' moved an energy of adsorption by up to 0.01 eV (0.6%), a wider cell (where the site was the same) by 0.04 eV (2.1%), and more held layers by 0.06 eV (3.0%), where the percentages are of those energies' mean size. The clean slab has no moment in rev-vdW-DF2, but r²SCAN+rVV10 has a magnetic state that is 3 meV an atom lower, which isn't used.", "method": "Plane-wave PAW DFT in our DFT code. rev-vdW-DF2 made the structures and vibrations, from starts that learned potentials proposed, and r²SCAN+rVV10, optB88-vdW and RPBE are single points on those structures. optB88-vdW is close kin to rev-vdW-DF2, so their agreement shows little. RPBE has no dispersion, so it binds large fragments too weakly, to the slab and to each other. A star marks what is adsorbed. Energies are electronic, with no zero-point energy unless they say so. PET-MAD ran with D3 dispersion. The slab is Rh100, with its lowest 50 atoms held, in a cell of 1.57 nm² by 25 Å, with a dipole correction. Its k-mesh is 2×2 shifted for structures and 3×3 for energies, which are extrapolated from a Gaussian smearing of 0.2 eV. Each energy had a search for lower electronic states. rev-vdW-DF2's also tested for a magnet, and the other methods have spin only where it found one. In a bond or a structure the slab's atoms are marked (s) and the layer's (l), and z is from the slab's highest atom under the layer alone. Atoms count as bonded within 1.22 times the sum of their covalent radii plus 0.1 Å, and hollows of different stacking aren't told apart. Wavenumbers are with the slab held still, so by the reduced mass the stretch of a bond to one of its atoms is too low, by up to about half where that atom is much the lighter. The layer is held still too, so the stretch of a heavy atom's bond to one of its light atoms can be several times too low. The layer's copies are spectators, and whatever the equation names is added to them. Every structure has that same count, which stay whole on the slab but are arranged anew, and its energy is taken against the layer alone, as its own search arranged it, which needn't be the lowest way. What is added can squeeze the spectators into the rest of a small cell, which can cost more than on a wide face at this coverage. Only a metal atom that is added, bare or in a complex, may bond to spectators, and not if one of its ligands is their like. Any other bond to one counts as another species, and so as another step. Whether such a layer would form, or last at a process's temperature, isn't tested here.", "the_layer_alone_in_rev-vdW-DF2": {"copies_by_their_bonds": {"C to 1 Rh (×5)": 3}}, "known_errors": ["Against 9 binding energies of H, O and small molecules on Ru, Rh and Ir, derived from measurements, the mean absolute error was 0.33 eV (29% of the mean size) in rev-vdW-DF2, 0.49 (43%) in r²SCAN+rVV10, 0.33 (29%) in optB88-vdW and 0.29 (25%) in RPBE. In rev-vdW-DF2, all of them were too strong. RPBE's error is mostly that of NH₃ and two alkanes, which it binds too weakly or not at all. In rev-vdW-DF2, 7 differences between them of over 0.2 eV (0.61 on average) were 25% off, and 100% had the right sign. So rev-vdW-DF2 missed our pass mark (0.2 eV and 25%, with differences under 50% off and 85% right in sign). Trends between faces are barely tested. No measured case had a halogen, a precursor or a large ligand, or was on Mo or a compound.", "That check is of clean faces. Among spectators only two values were checked, water's binding among O on Ru and CO's barrier to burning among O on Rh (with 0.44 of a layer, against the measured 0.5), and the mean absolute error was 0.18 eV (20% of the mean size) in rev-vdW-DF2, 0.33 (37%) in r²SCAN+rVV10, 0.18 (21%) in optB88-vdW and 0.27 (30%) in RPBE. These are too few for a pass.", "A lower arrangement may exist. A fragment that is no step's reactant has seldom had such a start.", "Of 161 random states and tops on covered faces, a search twice as long from another seed found one lower by over 0.1 eV for 29 (18%), by 1.12 eV at most, and only a higher one for 25. It found one for 1 of the 2 that had none.", "In 14 random cases with no spin in the narrower cells, VASP's r²SCAN+rVV10 gave the saddles' heights over their two ends within 0.008 eV of this program's on average (1.0% of their mean size), and 0.04 eV at worst."], "search": "The learned potential PET-MAD relaxed 73 starts, and then 48 changes to the lowest. Some were set aside, as a spectator broke up (12 starts); it bonded to a spectator (7 starts). Another learned potential relaxed the lowest again. DFT relaxed 4 of the proposed structures.", "reaction": "CH3(g) → CH3*", "its_energy_eV": {"covered": {"rev-vdW-DF2": -1.99, "r²SCAN+rVV10": -1.92, "optB88-vdW": -1.98, "RPBE": -1.28, "range": "0.71 eV, 40% of their mean size (0.07 eV without RPBE)", "signs": "agree"}, "clean": {"rev-vdW-DF2": -2.13, "r²SCAN+rVV10": -2.13, "optB88-vdW": -1.99, "RPBE": -1.41}}, "rise_from_the_clean_face_eV": {"rev-vdW-DF2": 0.15, "r²SCAN+rVV10": 0.22, "optB88-vdW": 0.01, "RPBE": 0.14, "range": "0.21 eV, 162% of their mean size (0.21 eV without RPBE)", "signs": "too near zero to tell"}, "in_rev-vdW-DF2": {"bonded": "C to 1 Rh", "bonded_on_the_clean_face": "C to 3 Rh", "bonds_to_the_slab_Å": {"C1–Rh(s)": [2.09]}, "own_bonds_Å": {"C1–H2": 1.1, "C1–H3": 1.1, "C1–H4": 1.1}, "bader_charge_e": -0.2, "bader_charges_e": {"C1": -0.15, "H2": -0.01, "H3": -0.02, "H4": -0.02}, "work_function_eV": {"the_layer_alone": 3.77, "with_it": 3.8}, "wavenumbers_cm-1": "102 125 228 448 640 664 1109 1375 1387 2903 2981 3012", "to_the_nearest_spectators_Å": ["H2–H(l) 1.97", "H3–H(l) 2.14", "H2–H(l) 2.47"], "structure_Å": "C1 0.00 0.00 1.95; H2 -0.36 0.91 2.46; H3 1.06 -0.14 2.21; H4 -0.57 -0.88 2.30; Rh(s) -0.25 0.26 -0.10; H(l) -2.20 1.58 2.26; H(l) 2.86 -1.30 2.37; H(l) 0.99 2.95 2.17"}, "notes": ["Some of the clean face's values are from a cell of another width."], "run_times": ["a search for a fragment's layers with the learned potential PET-MAD (196 atoms): 5,414 s on 16 vCPUs (AMD EPYC).", "anneals by molecular dynamics, and relaxations with a learned potential, and not DFT (148 atoms): 151 s on one shared H100.", "relaxations with a learned potential, and not DFT, 2 runs (148 to 152 atoms): 1 to 2 s each on one shared H100.", "rev-vdW-DF2 relaxation of a slab in our DFT code, 8 runs (148 to 152 atoms): 280 to 1,013 s each on 16 vCPUs (AMD EPYC, Intel Xeon).", "rev-vdW-DF2 single point on a slab in our DFT code, with a search for lower electronic states, 4 runs (148 to 152 atoms): 108 to 1,848 s each on 16 vCPUs (AMD EPYC, Intel Xeon).", "a search for a fragment's poses with the learned potential PET-MAD (104 atoms): 111 s on 16 vCPUs (AMD EPYC).", "a search for a fragment's poses among spectators with the learned potential PET-MAD (152 atoms): 577 s on 16 vCPUs (AMD EPYC).", "r²SCAN+rVV10 single point on a slab in our DFT code, with a search for lower electronic states, 2 runs (148 to 152 atoms): 562 to 579 s each on 16 vCPUs (AMD EPYC, Intel Xeon).", "optB88-vdW single point on a slab in our DFT code, with a search for lower electronic states, 2 runs (148 to 152 atoms): 108 to 185 s each on 16 vCPUs (AMD EPYC).", "RPBE single point on a slab in our DFT code, with a search for lower electronic states, 2 runs (148 to 152 atoms): 106 to 149 s each on 16 vCPUs (AMD EPYC).", "rev-vdW-DF2 force constants of an adsorbate by finite differences in our DFT code (152 atoms): 2,697 s on 16 vCPUs (Intel Xeon)."]}